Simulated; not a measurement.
{"formula": "CsHoZnTe3", "space_group": "Cmcm", "property": "the gap and the moments in a hybrid functional", "method": {"name": "a hybrid functional, starting from the crystal as relaxed in r²SCAN+rVV10", "program": "dft", "settings": {"hybrid": "B3LYP"}, "run_in": "B3LYP", "as_run": ["The DFT code calculated the crystal as relaxed in r²SCAN+rVV10, with no atom moved, in B3LYP, which has 20% exact exchange at every range, with parameters fitted to molecules."], "in_general": "Bands and any moments are made self-consistent in the hybrid from the ground state's magnetic order, with atoms held and without spin–orbit coupling. The less a crystal screens, the more exact exchange it needs. In our tests against 125 nonmagnetic solids' measured gaps, HSE06 was mostly nearer where PBE0 gave under 5 eV, which averaged 0.5 too wide. PBE0 was nearer above. Beyond 6.5 eV both fell short. The DFT code gives the levels and the moments, and our own scripts find the band edges among them.", "caveats": ["The 4f electrons of Ho are held in the core, so these bands lack their levels, some of which may really lie inside a gap.", "Spin–orbit coupling, which is left out, may narrow this gap. In our tests on 257 tellurides, pooled over methods from PBE and r²SCAN to hybrids and G₀W₀, it took 0.2 eV off the gap in the median, and up to 0.6.", "Our PAW files hold the 4f electrons of Ho in the core, as those of a trivalent ion, so its 4f moments and levels are left out unless a method treats that shell by name."]}, "notes": ["The DFT code calculated the crystal as relaxed in r²SCAN+rVV10, with no atom moved, in B3LYP, which has 20% exact exchange at every range, with parameters fitted to molecules.", "The 4f electrons of Ho are held in the core, so these bands lack their levels, some of which may really lie inside a gap."], "values": {"band_gap_by_B3LYP_in_eV": 2.5}, "structure": {"cell": {"a": 4.364, "b": 16.744, "c": 11.568}, "sites": [["Cs", "4c", 0, 0.2554, 0.25], ["Ho", "4a", 0, 0, 0], ["Zn", "4c", 0, 0.5402, 0.25], ["Te", "4c", 0, 0.9419, 0.25], ["Te", "8f", 0, 0.3775, 0.5562]], "relaxed_in": "r²SCAN+rVV10", "starting_structure": "a measured one from the Crystallography Open Database"}, "notes_on_the_results": {"notes": ["Band gap (B3LYP): 2.50 eV, direct, at Γ. Spin–orbit coupling, which is left out, may narrow this gap. In our tests on 257 tellurides, pooled over methods from PBE and r²SCAN to hybrids and G₀W₀, it took 0.2 eV off the gap in the median, and up to 0.6. r²SCAN+rVV10's own gap is 1.70 eV, and direct."]}, "run_times": {"this_calculation": ["B3LYP single point with band energies (12 atoms, 24 k-points, bands at 3 k-points): 96 s on 16 vCPUs (AMD EPYC)."]}}